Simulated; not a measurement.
{"formula": "ZrCuSiAs", "space_group": "P4/nmm", "property": "dilute substitutional solute", "of": {"solute": "B", "on_the_site_of": "Si"}, "method": {"name": "r²SCAN supercell, relaxed in a fixed cell and corrected for its strain", "program": "dft", "known_error": "In pure non-magnetic metals, plain r²SCAN missed 22 measured heats of solution by 0.13 eV on average and up to 0.5, 32 changes of volume by 0.6 Å³ and up to 3.8, with transition metals' the worst, and 18 bindings with a vacancy by 0.07 eV and up to 0.2, and all three heats at saturation were 0.3 to 0.7 eV too high; no compound was checked."}, "notes": ["One atom of B took the place of one of Si in a supercell of 64 atoms that repeats every 10.3 Å, and the atoms were relaxed in the fixed cell."], "values": {"replaces": "Si", "heat_of_solution_from_its_element_eV": 1.71, "chemical_potential_of_the_replaced_atom_for_that_heat_from_its_element_eV": 0.0, "heat_of_solution_at_saturation_eV": 2.09, "change_of_volume_Å3_per_solute_atom": -7.4}, "structure": {"origin_choice": 2, "cell": {"a": 3.65, "c": 9.707}, "sites": [["Zr", "2c", 0.25, 0.25, 0.2785], ["Cu", "2a", 0.75, 0.25, 0], ["Si", "2b", 0.75, 0.25, 0.5], ["As", "2c", 0.25, 0.25, 0.8245]], "relaxed_in": "r²SCAN", "starting_structure": "a calculated one from the Materials Project"}, "ground_state": {"method": "r²SCAN", "program": "dft", "energy_above_hull_meV_per_atom": 14, "magnetic_order": "none"}, "notes_on_the_results": {"notes": ["Its heat of solution on Si is 1.71 eV, counted from α-rhombohedral B (space group R-3m). That is for the growth of the host that favours the solute most, with a chemical potential, counted from the element at 0 K, of 0.00 eV for Si, in equilibrium with elemental Si. At saturation the heat on Si is 2.09 eV, with chemical potentials, counted from the elements at 0 K, of −0.39 eV for B and 0.00 eV for Si, in equilibrium with elemental Si, solid ZrAs from the Materials Project, solid SiAs (structure by analogy) and solid ZrB₂ from the Materials Project. That heat depends on how stable solid SiAs really is, for which only a predicted structure was used. The higher the heat at saturation, the less dissolves there. The other elements' sites weren't calculated, and may be cheaper.", "Relaxing moves the nearest atoms: 4 Si by 0.13 Å inwards; 4 Zr by 0.04 Å inwards. The B stays on the site, and as nearest neighbours has 4 Si at 2.45 Å and 4 Zr at 2.78 Å. By the cell's stress and the host's bulk modulus, each atom of B would shrink the crystal by 7.4 Å³, or 46% of a mean atom's volume. For the fixed cell's strain, 0.01 eV has been taken off its energy there. This state has no moments, and no run started with one on the solute.", "No site between the atoms was calculated, and B usually prefers one in a metal. The cell was relaxed again after the B had been pushed 0.3 Å off its place, so that no symmetry could hold it. That gained no more than 0.02 eV. A lower form may still have been missed. Zero-point motion and the entropy of vibrations are left out."]}, "run_times": {"this_property": ["Choice of a supercell: 3 s on 16 vCPUs (Intel Xeon).", "r²SCAN single point, 3 runs (8 atoms, 1,176 k-points): 28 to 33 s each on 4 vCPUs (Intel Xeon), summing to 94 s.", "r²SCAN single point, 2 runs (64 atoms): 46 s (16 k-points, spin-polarised) and 1.8 min (147 k-points) on 16 vCPUs (Intel Xeon).", "r²SCAN relaxation in a fixed cell, 3 runs (64 atoms, 16 k-points): from 16 s (4 steps) to 1.8 min (5 steps) on 16 vCPUs, summing to 2.4 min.", "Together these used 85 vCPU-minutes.", "Its runs, timed or not, include those on the perfect crystal, but not any shared ones behind its elements' energies and its competing phases."]}}